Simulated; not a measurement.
{"formula": "Cs2CdCl3F", "space_group": "Immm", "property": "spin–orbit splittings at the band edges", "method": {"name": "r²SCAN with spin–orbit coupling", "program": "dft", "known_error": "In our tests on 11 semiconductors with no atom heavier than tellurium, r²SCAN's split-off energies were typically 5% under the measured ones (in Carrier and Wei, arXiv:cond-mat/0403409), while its gaps are usually too narrow, and its spin splittings have had only one test against measurement (Sakano et al., arXiv:1205.3005)."}, "notes": ["The bands, and so the gap, were made self-consistent with spin–orbit coupling, with no atom moved.", "The crystal has an inversion, which with time reversal keeps every level twofold, so no band's spins are split.", "Coordinates of k are in the reciprocal axes of the conventional cell.", "The remaining notes are on the crystal's structure and ground state.", "The gap of a halide in r²SCAN+rVV10 is typically 25 to 35% too narrow, by our tests."], "values": {"r²SCAN_gap_without_the_coupling_eV": 4.18, "r²SCAN_gap_with_the_coupling_eV": 4.17, "valence_top_at": "zone-boundary point k = (0.5, 0.5, 0)", "conduction_bottom_at": "Γ", "valence_spin_splitting_meV": 0, "valence_spin_splitting_coefficient_α_eV_Å": 0, "conduction_spin_splitting_meV": 0, "conduction_spin_splitting_coefficient_α_eV_Å": 0}, "structure": {"cell": {"a": 4.511, "b": 5.296, "c": 17.171}, "sites": [["Cs", "4i", 0, 0, 0.3548], ["Cd", "2a", 0, 0, 0], ["Cl", "2d", 0.5, 0, 0.5], ["Cl", "4i", 0, 0, 0.1527], ["F", "2b", 0, 0.5, 0.5]], "relaxed_in": "r²SCAN+rVV10", "starting_structure": "a calculated one from the Alexandria database"}, "ground_state": {"method": "r²SCAN+rVV10", "program": "dft", "energy_above_hull_meV_per_atom": 23, "magnetic_order": "none"}, "notes_on_the_results": {"notes": ["Without the coupling, neither edge is a threefold level that lies clear of the other bands, so no split-off energy is given."]}, "run_times": {"this_property": ["r²SCAN single point, 2 runs (7 atoms): 5 s (64 k-points) and 14 s (240 k-points) on 4 vCPUs (AMD EPYC).", "r²SCAN single point with band energies, 2 runs (7 atoms, 64 k-points): 5 s (bands at 19 k-points) and 17 s (bands at 79 k-points) on 4 vCPUs (AMD EPYC).", "r²SCAN+SOC single point with band energies (7 atoms, 64 k-points, with a search for the band edges over many further k-points): 14 s on 16 vCPUs (Intel Xeon).", "Together these used 6.5 vCPU-minutes."]}}